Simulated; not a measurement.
{"formula": "Cu2MgSiS4", "space_group": "Pmn2_1", "property": "the band gap in LAK, TASK, mTASK or HLE17, semilocal stand-ins for a hybrid", "method": {"name": "a meta-GGA made for gaps, starting from the crystal as relaxed in r²SCAN", "program": "VASP 6.6.1", "settings": {"functional": "LAK"}, "run_in": "LAK", "in_general": "Each meta-GGA is self-consistent on the ground state's structure and magnetic order, without spin–orbit coupling. Against measured gaps, our mean signed errors for s–p semiconductors and for insulators over 4.5 eV were: TASK +0.1 and −0.5 eV, mTASK +0.4 and +0.5, LAK −0.2 and −2.4, HLE17 −0.3 and −1.7, and r²SCAN −0.6 and −2.5. All were low for oxides with empty d shells, and TASK averaged −0.7 in oxides and fluorides. VASP gives the levels, and our own scripts find the band edges. Any check in GPAW calls Libxc through a wrapper of our own for LAK and HLE17, and makes some of its PAW files afresh."}, "structure": {"cell": {"a": 7.543, "b": 6.406, "c": 6.17}, "sites": [["Cu", "4b", 0.2479, 0.1766, 0], ["Mg", "2a", 0, 0.3439, 0.4897], ["Si", "2a", 0, 0.678, 0.9919], ["S", "2a", 0, 0.3587, 0.889], ["S", "2a", 0, 0.6953, 0.3389], ["S", "4b", 0.2284, 0.8379, 0.8691]], "relaxed_in": "r²SCAN", "starting_structure": "a measured one from the Crystallography Open Database"}, "values": {"band_gap_in_LAK_in_eV": 2.48, "excess_of_the_least_direct_gap_over_the_band_gap_in_LAK_in_eV": 0}, "notes_on_the_results": {"notes": ["Band gap in LAK, by VASP, on the structure that r²SCAN gave: 2.48 eV, direct, at Γ.", "Band gap in r²SCAN itself, by our DFT code in the ground state: 2.22 eV, direct, at Γ."]}, "run_times": {"this_calculation": ["VASP, LAK ground state and band-edge search (16 atoms, 36 k-points): 16 min on 16 vCPUs (AMD EPYC)."]}}